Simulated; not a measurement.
{"property": "energy of a planar fault", "host": "RhAl", "host_structure": "B2", "fault": "antiphase boundary on (1 1 0), with a shift of 1/2[1 -1 1]", "series": ["The antiphase boundary on (1 1 0), with a shift of 1/2[1 -1 1] in B2 crystals", "Planar faults in B2 RhAl"], "definition": "The energy is the excess over the perfect crystal, for each unit of the fault's area. As it relaxed, its two sides moved 0.8 Å sideways from the ideal structure's.", "method": "r²SCAN, with plane waves and PAW, in a periodic cell of 22 atoms with no vacuum, and one fault in its 23 Å. The learned potential PET-MAD relaxed 4 shaken starts, and 4 in cells doubled in the plane. r²SCAN relaxed the ideal structure, the potential's lowest and a shake of the best, with the atoms and the cell's third vector free. No atom was added or removed. The plane waves faded out smoothly about a cutoff of 450 eV, with Gaussian smearing of 0.2 eV, and energies are taken to zero width. It was relaxed on 14×10×2 (generalised) k-points, and its energy is on 27×19×4 (generalised). The DFT code's search for lower electronic states ran on each final structure, and included magnetic ones. PBEsol, RPBE and LDA repeated it as single points on r²SCAN's structures, at 360, 360 and 360 eV. The structures were scaled by 0.998 for PBEsol, 1.014 for RPBE and 0.990 for LDA, which brings the pure host to that functional's own volume. There is no spin–orbit coupling, and no vibration or temperature. Neighbours are listed out to 3.15 Å, or to 1.22 times the nearest one's distance if that is more.", "known_errors": "This method missed its check against measurements. On 15 faults in eight ordered metals the median error was 41% (57 mJ/m²), 13 were too high, seven of them twofold or more, and only 52 of 75 pairs were in the right order. Cells half as long again moved 14 faults' energies by 1.2 mJ/m² (0.5%) on average, and at most by 9 (2.5%). A search with about three times the starts changed none of 19 boundaries drawn at random. A metal's expansion is an estimate, corrected by the finer mesh's stress and a guessed stiffness, and can differ by 0.05 Å from its relaxed structure's.", "fault_energy_mJ_per_m2": {"r2SCAN": 744, "PBEsol": 691, "RPBE": 592, "LDA": 698}, "agreement": "The methods agree on the sign. They span 152, or 22% of their mean size.", "at_the_fault_r2SCAN": {"energy_for_each_cell_of_the_plane_meV": 582.9, "area_of_that_cell_ang2": 12.55, "on_the_coarser_mesh_mJ_per_m2": 761, "expansion_along_the_normal_ang": 0.2, "nearest_inequivalent_atoms": [{"element": "Rh", "height_ang": -5.43, "neighbours_ang": "2 Al at 2.559, 4 Al at 2.580, 2 Al at 2.621, 1 Rh at 2.955, 2 Rh at 2.971, 3 Rh at 2.978", "bader_charge_e": -2.09}, {"element": "Al", "height_ang": -5.4, "neighbours_ang": "2 Rh at 2.539, 4 Rh at 2.580, 2 Rh at 2.595, 3 Al at 2.979, 2 Al at 2.986, 1 Al at 3.003", "bader_charge_e": 2.15}, {"element": "Al", "height_ang": -3.27, "neighbours_ang": "2 Rh at 2.518, 4 Rh at 2.580, 2 Rh at 2.621, 1 Al at 2.946, 2 Al at 2.979, 1 Al at 2.987, 1 Al at 3.003, 1 Al at 3.026", "bader_charge_e": 2.14}, {"element": "Al", "height_ang": -1.15, "neighbours_ang": "1 Rh at 2.560, 2 Rh at 2.568, 2 Rh at 2.594, 2 Rh at 2.648, 2 Al at 2.847, 1 Al at 2.946, 2 Al at 2.979, 1 Al at 3.026", "bader_charge_e": 2.0}, {"element": "Al", "height_ang": 1.07, "neighbours_ang": "1 Rh at 2.560, 2 Rh at 2.568, 2 Rh at 2.594, 2 Rh at 2.648, 2 Al at 2.847, 1 Al at 2.946, 2 Al at 2.979, 1 Al at 3.026", "bader_charge_e": 2.0}, {"element": "Rh", "height_ang": 1.15, "neighbours_ang": "2 Al at 2.518, 1 Al at 2.560, 2 Al at 2.568, 2 Al at 2.594, 1 Rh at 2.924, 2 Rh at 2.979, 2 Rh at 2.995, 1 Rh at 3.028", "bader_charge_e": -2.16}, {"element": "Al", "height_ang": 3.18, "neighbours_ang": "2 Rh at 2.518, 4 Rh at 2.580, 2 Rh at 2.621, 1 Al at 2.946, 2 Al at 2.979, 1 Al at 2.987, 1 Al at 3.003, 1 Al at 3.026", "bader_charge_e": 2.14}, {"element": "Rh", "height_ang": 3.26, "neighbours_ang": "2 Al at 2.539, 4 Al at 2.580, 2 Al at 2.648, 1 Rh at 2.924, 1 Rh at 2.955, 1 Rh at 2.972, 2 Rh at 2.979, 1 Rh at 3.028", "bader_charge_e": -2.08}, {"element": "Al", "height_ang": 5.31, "neighbours_ang": "2 Rh at 2.539, 4 Rh at 2.580, 2 Rh at 2.595, 3 Al at 2.979, 2 Al at 2.986, 1 Al at 3.003", "bader_charge_e": 2.15}, {"element": "Rh", "height_ang": 5.34, "neighbours_ang": "2 Al at 2.559, 4 Al at 2.580, 2 Al at 2.621, 1 Rh at 2.955, 2 Rh at 2.971, 3 Rh at 2.978", "bader_charge_e": -2.09}]}, "starts_on_the_coarser_mesh_r2SCAN": [{"start": "the ideal structure", "atoms": 22, "energy_mJ_per_m2": 1336, "sideways_move_from_the_ideal_ang": 0.0}, {"start": "the potential's lowest", "atoms": 22, "energy_mJ_per_m2": 761, "sideways_move_from_the_ideal_ang": 0.83, "ended": "as the one given"}, {"start": "a shake of the best", "atoms": 22, "energy_mJ_per_m2": 761, "sideways_move_from_the_ideal_ang": 0.83}], "perfect_crystal_r2SCAN": {"space_group": "Pm-3m (221)", "unstrained_cell_to_which_the_indices_refer": {"a_ang": 2.979, "b_ang": 2.979, "c_ang": 2.979, "alpha": 90.0, "beta": 90.0, "gamma": 90.0}, "bulk_modulus_at_fixed_shape_and_sites_GPa": 213, "atoms": [{"element": "Rh", "neighbours_ang": "8 Al at 2.580, 6 Rh at 2.979", "bader_charge_e": -2.15}, {"element": "Al", "neighbours_ang": "8 Rh at 2.580, 6 Al at 2.979", "bader_charge_e": 2.14}]}, "structure_r2SCAN": {"space_group": "C2/m (12)", "cell_ang": [[2.979, 0.0, 0.0], [0.0, 4.213, 0.0], [-1.489, 0.828, 23.366]], "atoms_ang": ["Rh 0.003 1.665 0.918", "Al 1.492 -0.442 0.921", "Rh 0.003 -0.443 3.016", "Al 1.492 1.662 3.033", "Rh 0.003 1.660 5.114", "Al 1.492 -0.448 5.142", "Rh 0.003 -0.459 7.198", "Al 1.492 1.647 7.271", "Rh 0.003 1.574 9.300", "Al 1.492 -0.516 9.387", "Rh 1.492 2.586 11.694", "Al 0.003 0.464 11.607", "Rh 1.492 0.406 13.796", "Al 0.003 2.513 13.724", "Rh 1.492 2.500 15.881", "Al 0.003 0.395 15.853", "Rh 1.492 0.390 17.978", "Al 0.003 2.497 17.962", "Rh 1.492 2.495 20.076", "Al 0.003 0.389 20.073", "Rh 1.492 0.388 22.180", "Al 0.003 2.494 22.180"]}, "run_times": ["r²SCAN relaxation of the perfect crystal, in the DFT code (2 atoms): 13 s on 8 vCPUs (AMD EPYC).", "a search of a boundary's structures on the learned potential PET-MAD (22 atoms): 45 s on 16 vCPUs (AMD EPYC).", "r²SCAN relaxation of a fault, with single points of it and of the perfect crystal, in the DFT code (22 atoms): 514 s on 16 vCPUs (AMD EPYC).", "PBEsol search for the perfect crystal's volume, in the DFT code (2 atoms): 5 s on 8 vCPUs (AMD EPYC).", "PBEsol single points on r²SCAN's structures, in the DFT code (22 atoms): 169 s on 16 vCPUs (AMD EPYC).", "RPBE search for the perfect crystal's volume, in the DFT code (2 atoms): 7 s on 8 vCPUs (AMD EPYC).", "RPBE single points on r²SCAN's structures, in the DFT code (22 atoms): 152 s on 16 vCPUs (AMD EPYC).", "LDA search for the perfect crystal's volume, in the DFT code (2 atoms): 5 s on 8 vCPUs (AMD EPYC).", "LDA single points on r²SCAN's structures, in the DFT code (22 atoms): 134 s on 16 vCPUs (AMD EPYC)."]}